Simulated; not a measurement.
{"formula": "Cs2Bi2PaS6", "space_group": "C2/m", "property": "band gap", "method": {"name": "HSE06, without phonons or spin–orbit coupling", "program": "dft", "known_error": "We have no test on such magnets, and in our tests on four magnetic dioxides of actinides HSE06 missed the measured gap by 0.3 eV on average."}, "notes": ["The least direct gap is taken within one spin.", "Spin–orbit coupling, which is left out, may narrow this gap.", "In our tests on 266 insulators with bismuth, it took 0.45 eV off the gap in the median, and up to 1.7.", "HSE06 with spin–orbit coupling isn't set up here for magnets.", "Coordinates of k are in the reciprocal axes of the conventional cell.", "The remaining notes are on the crystal's structure and ground state.", "Few compounds of Pa have been made, so a missing competing phase is likelier than usual.", "A partly filled 5f shell has several states in r²SCAN, and a calculation can end in one that is up to 0.1 eV per atom above the lowest, with another gap and another ranking of the magnetic orders.", "r²SCAN puts the filled 5f levels of protactinium too high and the empty ones too low, so the real gap may be much wider than r²SCAN's.", "The ground state's two gaps alone don't show whether spin–orbit coupling has inverted the bands.", "r²SCAN+rVV10 can choose the wrong magnetic order, or give one to a crystal that really has none."], "caution": "The crystal's structure or ground state is in some doubt; see the notes after the results.", "values": {"band_gap_eV": 2.03, "gap_type": "between opposite spins", "valence_top_at": "zone-boundary point k = (0, 1, 0)", "conduction_bottom_at": "zone-boundary point k = (0, 0, 0.5)", "least_direct_gap_eV": 2.1, "least_direct_gap_at": "Γ", "band_gap_with_spin_orbit_eV": null}, "structure": {"cell": {"a": 7.087, "b": 12.287, "c": 8.545, "beta": 106.69}, "sites": [["Cs", "4g", 0, 0.1699, 0], ["Bi", "4h", 0, 0.3328, 0.5], ["Pa", "2c", 0, 0, 0.5], ["S", "4i", 0.2594, 0, 0.3153], ["S", "8j", 0.2258, 0.1628, 0.6847]], "relaxed_in": "r²SCAN+rVV10", "starting_structure": "a calculated one from the Alexandria database"}, "ground_state": {"method": "r²SCAN+rVV10", "program": "dft", "energy_above_hull_meV_per_atom": 40, "band_gap_eV": 0.77, "band_gap_with_spin_orbit_eV": 0.09, "magnetic_order": "ferromagnetic", "kind_of_order_is_decided_in_this_method": false}, "notes_on_the_results": {"notes": ["The valence top is in the majority spin, and the conduction bottom in the other.", "The remaining notes are on the crystal's structure and ground state.", "The ground state's moments on protactinium are the spins alone, without the orbital moments that spin–orbit coupling brings. The real moments on protactinium, and their order, may be quite different, or they may vanish.", "The magnetic order is undecided, since the lowest states are too close to rank with confidence. The spins lie 7.1 Å or more apart and hardly couple, so they would be paramagnetic at all but the lowest temperatures."]}, "run_times": {"this_property": ["HSE06 single point with band energies, 2 runs (11 atoms, 3×3×3 k-mesh, bands at 6 k-points, spin-polarised): 5.4 to 5.7 min each on 16 vCPUs (Intel Xeon).", "PBEsol+U single point, 2 runs (11 atoms, 8 k-points, spin-polarised): 21 to 30 s each on 4 vCPUs (Intel Xeon).", "PBEsol+U search for the lowest filling of the orbitals (11 atoms, 8 k-points, spin-polarised, light settings): 19 s on 4 vCPUs (Intel Xeon).", "Together these used 3.0 vCPU-hours."]}}